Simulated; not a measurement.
{"formula": "Sc5Hf5Sn6", "space_group": "Amm2", "property": "electric field gradients and quadrupole couplings", "method": {"name": "r²SCAN", "program": "dft", "known_error": "In our tests on 74 crystals, none a known magnet or with a U, 83 quadrupole couplings lay typically 10% from the measured ones, but small ones can be far off, and in four salts with nearly degenerate d orbitals Fe's Mössbauer splittings were mostly 1.6 to 3 times too large."}, "notes": ["The gradients are for atoms at rest. Vzz is the tensor's principal value of largest size. A coupling is the size of eQVzz/h, for the isotope's tabulated quadrupole moment Q (Stone, IAEA, INDC(NDS)-0833, 2021). A site's number counts its element's sites in the structure's order.", "Spin–orbit coupling is left out, which can move the gradients at and beside Hf and Sn. In our tests it moved some heavy elements' by next to nothing, and Bi's in Bi₂Se₃ by over half.", "The gradients are those of the magnetic state, whose order, uneven filling of the orbitals or slight distortion can give a site a gradient or an asymmetry that the structure's symmetry forbids. Where it makes a site's atoms differ, the largest is given. An NQR line leaves out the hyperfine field of that order, which would split it."], "caution": "The crystal's structure or ground state is in some doubt; see the notes after the results.", "values": {"sites": {"Sc1": {"Vzz_1e21_V_per_m2": -1.96, "asymmetry": 0.19, "Vzz_axis": "along b (towards a neighbouring Sn)", "isotope": "45Sc", "quadrupole_coupling_size_MHz": 10.4, "highest_NQR_line_MHz": 2.22}, "Sc2": {"Vzz_1e21_V_per_m2": 0.44, "asymmetry": 0.69, "Vzz_axis": "towards a neighbouring Sc", "isotope": "45Sc", "quadrupole_coupling_size_MHz": 2.33, "highest_NQR_line_MHz": 0.474}, "Hf1": {"Vzz_1e21_V_per_m2": -12.8, "asymmetry": 0.01, "isotope": "177Hf", "quadrupole_coupling_size_MHz": 1041, "highest_NQR_line_MHz": 223}, "Hf2": {"Vzz_1e21_V_per_m2": -13.5, "asymmetry": 0.37, "isotope": "177Hf", "quadrupole_coupling_size_MHz": 1101, "highest_NQR_line_MHz": 233}, "Hf3": {"Vzz_1e21_V_per_m2": -13.6, "asymmetry": 0.28, "isotope": "177Hf", "quadrupole_coupling_size_MHz": 1105, "highest_NQR_line_MHz": 235}, "Sn1": {"Vzz_1e21_V_per_m2": 13.7, "asymmetry": 0.37}, "Sn2": {"Vzz_1e21_V_per_m2": 11.5, "asymmetry": 0.56}, "Sn3": {"Vzz_1e21_V_per_m2": 11.2, "asymmetry": 0.53}, "Sn4": {"Vzz_1e21_V_per_m2": 13.0, "asymmetry": 0.46}}}, "structure": {"cell": {"a": 5.821, "b": 14.499, "c": 8.414}, "sites": [["Sc", "2a", 0, 0, 0], ["Sc", "8f", 0.2508, 0.1673, 0.2611], ["Hf", "2b", 0.5, 0, 0.5237], ["Hf", "4d", 0, 0.1191, 0.6388], ["Hf", "4e", 0.5, 0.1193, 0.8765], ["Sn", "2a", 0, 0, 0.3659], ["Sn", "2b", 0.5, 0, 0.1514], ["Sn", "4d", 0, 0.1955, 0.9569], ["Sn", "4e", 0.5, 0.1969, 0.5627]], "relaxed_in": "r²SCAN", "starting_structure": "a calculated one from the Alexandria database"}, "ground_state": {"method": "r²SCAN", "program": "dft", "energy_above_hull_meV_per_atom": 29, "magnetic_order": "antiferromagnetic", "kind_of_order_is_decided_in_this_method": false}, "notes_on_the_results": {"notes": ["At Hf1, Hf2, Hf3, Sn1, Sn2, Sn3 and Sn4, a coarser mesh of k-points may change the gradient by up to a quarter, or by 0.04 × 10²¹ V/m² where it is small.", "The remaining notes are on the crystal's structure and ground state.", "The magnetic order is undecided, since the lowest states are too close to rank with confidence. DFT often gives a metal weak moments that the real one lacks, so this one's may not be real."]}, "run_times": {"this_property": ["r²SCAN single point with electric field gradients, 2 runs (16 atoms, spin-polarised): 6.5 min (240 k-points) and 8.3 min (576 k-points) on 16 vCPUs (Intel Xeon)."]}}